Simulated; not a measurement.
{"formula": "LuAl2", "space_group": "Fd-3m", "property": "relaxed structure and ground state", "method": {"name": "AM05", "program": "VASP 6.6.1", "in_general": "The crystal is relaxed with density functional theory in VASP, a plane-wave PAW code, using AM05, a GGA functional, with spin. DFT starts from a learned potential's guess (PET-MAD or PET-OMat) where that lies near the starting structure, and from the starting structure too where the guess goes far. A few collinear magnetic orders are tried wherever a moment survives, and the relaxation keeps the starting symmetry unless such an order lowers it. All this is at 0 K, for perfectly ordered crystals, without zero-point energy, spin–orbit coupling, a Hubbard U or long-range dispersion forces. VASP gives the energies, forces and stresses, and our own optimiser moves the atoms and the cell, with the stress corrected for the finite cutoff."}, "values": {"volume_Å3_per_atom": 18.88, "density_g_per_cm3": 6.71, "formation_energy_eV_per_atom": -0.491, "band_gap_eV": 0.0, "magnetic_order": "none"}, "structure": {"origin_choice": 2, "cell": {"a": 7.681}, "sites": [["Lu", "8a", 0.125, 0.125, 0.125], ["Al", "16d", 0.5, 0.5, 0.5]], "relaxed_in": "AM05", "starting_structure": "a calculated one from the Materials Project", "before_relaxation": {"space_group": "Fd-3m", "origin_choice": 2, "cell": {"a": 7.712}, "sites": [["Lu", "8a", 0.125, 0.125, 0.125], ["Al", "16d", 0.5, 0.5, 0.5]]}}, "notes_on_the_results": {"notes": ["Relaxed LuAl₂: space group Fd-3m, 6 atoms in the primitive cell, 18.88 Å³ per atom, 6.71 g/cm³", "Neighbours: Lu has 12 Al at 3.18 Å and 4 Lu at 3.33 Å. Al has 6 Al at 2.72 Å and 6 Lu at 3.18 Å [icosahedron].", "Formation energy: −0.491 eV per atom, from hcp Lu (space group P6_3/mmc) and fcc Al (space group Fm-3m).", "Magnetism: no moments. No lower state came from starting with parallel spins.", "Band gap (AM05): none, so it is a metal. The density of states at the Fermi level, averaged over about 0.1 eV, is 0.63 per eV per atom."]}, "run_times": {"this_calculation": ["VASP, AM05 single point, 4 runs (6 atoms): from 10 s (6×6×6 k-mesh, light settings) to 24 s (432 k-points) on 16 vCPUs, summing to 73 s.", "The learned potential PET-OMat, finite-difference Hessian to precondition DFT's relaxation (6 atoms): 10 s on 4 vCPUs (Intel Xeon).", "VASP, AM05 relaxation (6 atoms, 6×6×6 k-mesh, 3 steps): 33 s on 16 vCPUs (Intel Xeon).", "VASP, AM05 single point with band energies (6 atoms, 7×7×7 k-mesh, bands at 45 k-points): 34 s on 16 vCPUs (AMD EPYC).", "Together these used 38 vCPU-minutes."]}}